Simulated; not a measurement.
{"formula": "Ti2NiB2", "space_group": "Cmmm", "property": "magnetocrystalline anisotropy and orbital moments", "method": {"name": "r²SCAN with spin–orbit coupling, in the projected form, by second variation, summed by tetrahedra", "program": "dft", "known_error": "On 20 ferromagnetic metals in our tests, given their measured structures and orders, it had the measured easy direction for 16 and the anisotropy constant within a factor of two for 10, but another order can reverse its sign. r²SCAN has no unique form for spins that can tilt. On 60 random magnets with small cells, in the DFT code but with smearing, older PAW data and coarser k-meshes, the spin–orbit part in its multicollinear form, which we trust less, differed from the projected form's by a median of 21%, and had the other sign for 6. In the projected form, second variation came within 10% of self-consistent runs for 56 of the 58 of those that had both."}, "notes": ["The anisotropy is for 0 K, and includes the dipolar energy. We haven't tested the orbital moments against measurements."], "caution": "The crystal's structure or ground state is in some doubt; see the notes after the results.", "values": {"anisotropy_constant_MJ_per_m3": 0.015, "anisotropy_energy_meV_per_magnetic_atom": 0.005, "easy_axis": "[1 −0.04 0]", "hard_axis": "c", "direction_is_clear_of_the_k_point_error": true, "orbital_moments_μB": {"spins along [1 −0.04 0]": {"Ni": 0.023}, "spins along [0.46 1 0]": {"Ni": 0.018}}}, "structure": {"cell": {"a": 2.998, "b": 10.703, "c": 3.261}, "sites": [["Ti", "4i", 0, 0.1368, 0], ["Ni", "2c", 0.5, 0, 0.5], ["B", "4j", 0, 0.2941, 0.5]], "relaxed_in": "r²SCAN", "starting_structure": "a calculated one, made by putting other elements into a structure from the Materials Project or the Crystallography Open Database and relaxing it with the learned potential PET-OMat"}, "ground_state": {"method": "r²SCAN", "program": "dft", "energy_above_hull_meV_per_atom": 24, "magnetic_order": "antiferromagnetic", "kind_of_order_is_decided_in_this_method": false}, "notes_on_the_results": {"notes": ["In the calculated order, spins are opposed in all of the Ni–Ni pairs at 3.00 Å and in all at 3.26 Å. The real crystal's pattern can be another.", "Spin–orbit coupling is added to the collinear state by second variation. In r²SCAN the spin moments within atomic spheres are Ni ±0.28 μB.", "The easiest direction is [1 −0.04 0]. Spins along [0.46 1 0] cost 0.0050 meV per magnetic atom more, and along c, the hardest, 0.0078. The barrier between the first two is K = 0.0153 MJ/m³, to within about 0.0009 from the k-points and how they are summed. The order has less symmetry than the crystal, and this is for the domain whose spins are reversed by the shortest step along [1 −1 0] and kept by that along [110].", "In meV per magnetic atom, the energy along [0.46 1 0] less that along [1 −0.04 0] is made of +0.0046 from spin–orbit coupling in second variation with smearing, +0.0006 from removing the smearing and −0.0002 from the dipolar fields between the atoms (without a sample's shape). Half the change in each element's spin–orbit energy is Ti +0.0015, Ni +0.0031, B +0.0000. That splits what two elements cause together equally between them, and would add up to the first part if second order were exact.", "Orbital moments are means over a site's atoms, projected on orthogonalised (Löwdin) atomic orbitals, in second variation, and positive where parallel to the atom's spin.", "The dipolar part is summed over the spin density of the run without spin–orbit coupling. It leaves out each atom's field on itself, taking an atom to be all the points that lie nearest to it.", "In its projected form, r²SCAN sees the spin density only along the direction that is being tested, so a tilt of the spins away from that direction has no exchange field.", "The finest k-mesh has 3,200 points. The directions' energies are summed on it by tetrahedra, which have no smearing but converge more slowly with the k-mesh. The density, the spin and orbital moments and the elements' shares have a Gaussian smearing of 0.1 eV. The PAW data and the cutoff, of 528 eV, are the defaults of the DFT code.", "The remaining notes are on the crystal's structure and ground state.", "The magnetic order is undecided, since the lowest states are too close to rank with confidence. Only some starts reach its moments, and DFT often gives such a metal moments that the real one lacks, so this one's may not be real."]}, "run_times": {"this_property": ["r²SCAN single point (10 atoms, 400 k-points, spin-polarised): 38 s on 4 vCPUs (Intel Xeon).", "NumPy and SciPy, dipolar sum over the spin density: 6 s on 4 vCPUs (Intel Xeon).", "r²SCAN single point with force-theorem magnetic anisotropy, continued from the converged state (10 atoms, 400 k-points, 3,200-point k-mesh for the non-self-consistent bands, spin-polarised): 6.1 min on 4 vCPUs (Intel Xeon).", "Together these used 27 vCPU-minutes."]}}